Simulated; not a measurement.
{"formula": "CaMo2O4", "space_group": "Fd-3m", "property": "orbital make-up of the electronic states", "method": {"name": "r²SCAN+U (U = 2.7 eV on Mo), with Löwdin's projections of the states", "program": "our DFT code", "known_error": "In our tests on eleven compounds of Cr to Ni, VASP's U, which acts on other orbitals than our DFT code's, gave the d states 1 to 9 points more of the valence edge, in one made the lowest empty state another band's, and moved the d states' centre up by up to 0.4 eV and the anion's p down by up to 0.6 in the five where those were compared, while another choice of orbitals often changes a share by 10 to 60% of itself."}, "notes": ["Our DFT code projects the states on free atoms' orbitals, made orthogonal by Löwdin's method, and our own script averages over energy, so counts and shares are approximate.", "A shell's centre is the mean energy of the middle 80% of its filled states, over all its element's atoms, and its marks are the means around their 10% and 90% points. Its count includes its share of the bonds, so a formally empty shell has one too.", "What a shell has below the lowest energy that is counted, as in the 2s bands of N, O and F, is left out, so its count can be short.", "Energies are from the valence-band top, and states are counted down to −12 eV. A shell may have gaps between its marks, so its centre is a mean and needn't be a level. Weight in a distant band can pull a mark far out, and the centre too.", "The U lowers the filled states of the shell that it acts on and raises the empty ones, so these figures depend on its size.", "The shares of the highest filled and the lowest empty state are means over any states that are degenerate with them. Those within 0.3 eV can differ, since a flatter band nearby can outweigh that state.", "The empty d shell of Ca is projected on for the shares, and not for the counts.", "The d shell of Ca is wide enough to take in part of the neighbours' states, so its weight in the filled states can be too high.", "The remaining notes are on the crystal's structure and ground state.", "The gap in r²SCAN+U may be too narrow, but a U on Mo or W can also open a gap in a crystal that is really a metal.", "r²SCAN+U can choose the wrong magnetic order, or give one to a crystal that really has none."], "caution": "Some of these results are doubtful; see the notes after them.", "structure": {"origin_choice": 2, "cell": {"a": 9.142}, "sites": [["Ca", "8a", 0.125, 0.125, 0.125], ["Mo", "16d", 0.5, 0.5, 0.5], ["O", "32e", 0.2656, 0.2656, 0.2656]], "relaxed_in": "r²SCAN+U (U = 2.7 eV on Mo)", "starting_structure": "a calculated one from the Materials Project"}, "values": {"filled_shells": {"Mo 4d": {"electrons_per_atom": 4.1, "centre_eV": -2.73, "lower_mark_eV": -5.7, "upper_mark_eV": -0.2}, "O 2p": {"electrons_per_atom": 5.1, "centre_eV": -3.84, "lower_mark_eV": -5.5, "upper_mark_eV": -1.7}}, "shares_within_0.3_eV_of_the_valence_band_top_percent": {"Mo 4d": 62, "O 2p": 33, "Ca 3d": 1, "the rest": 3}, "shares_within_0.3_eV_of_the_conduction_band_bottom_percent": {"Mo 4d": 19, "O 2p": 4, "Ca 3d": 3, "the rest": 74}, "shares_of_the_highest_filled_state_percent": {"Mo 4d": 60, "O 2p": 37, "Ca 3d": 1, "the rest": 2}, "shares_of_the_lowest_empty_state_percent": {"Mo 4d": 10, "O 2p": 1, "Ca 3d": 1, "the rest": 88}}, "ground_state": {"method": "r²SCAN+U", "program": "our DFT code", "energy_above_hull_meV_per_atom": 34, "magnetic_order": "antiferromagnetic"}, "notes_on_the_results": {"notes": ["The rest of the states lies in shells that aren't named, such as most elements' outer s, or in no orbital, as between the atoms. At the conduction-band bottom it is so large that the named shells are a poor description. Most metals' empty p shells aren't projected on, so their neighbours' counts and shares take in part of that weight.", "The remaining notes are on the crystal's structure and ground state.", "The crystal lies 34 meV per atom above another structure of this formula, one from the Materials Project in space group Pnma.", "In its magnetic order, a distortion strains the crystal by up to 2.2% and shifts atoms by up to 0.06 Å, which is averaged out in the structure that is given.", "A U works against bonds between atoms of Mo or W, and favours moments in their place: in our tests with r²SCAN, it removed the pairs of MoO₂'s measured structure, and took the real La₂Mo₂O₇ from 9 to 67 meV per atom above the hull. Here such atoms have moments and lie near enough to bond, so those moments, the structure and any gap may be false, and the crystal may seem more stable than it is."]}, "run_times": {"this_property": ["Our DFT code, r²SCAN+U single point with density of states, 2 runs (28 atoms, 48 k-points, 486-point k-mesh for the density of states, spin-polarised): 56 to 84 s each on 16 vCPUs (AMD EPYC).", "Of these, the runs added for the analysis of the shells used 22 vCPU-minutes.", "Of these, the runs added for the analysis of the band edges used 15 vCPU-minutes."]}}